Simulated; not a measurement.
{"formula": "BiSb3O9", "space_group": "P2_1/m", "property": "point defect", "of": {"defect": "F on O's site", "site": ["O", "2e", 0.1052, 0.25, 0.9909]}, "method": {"name": "r²SCAN supercell at one k-point, searched from several starting structures in PBEsol, corrected for its size, and set against HSE06's band edges", "program": "VASP 6.6.1, with our DFT code for the band edges and the permittivity, and pydefect 0.10.1 for the correction"}, "notes": ["Only the nearest neighbours are listed, so longer bonds may be left out. In such a compound of Bi, HSE06's gap may be too wide as well as too narrow, and the levels' depths err with it. The edges' error also passes into the formation energies of charged states, and of those with a shallow or localised carrier."], "caution": "Some of these results are doubtful; see the notes after them.", "values": {"host_band_gap_eV": 3.68, "stable_charges": [1, 0], "further_charges_may_be_stable": true, "transition_levels": [{"charges": "+1/0", "above_valence_band_eV": null, "below_conduction_band_eV": null}], "formation_energy_with_fermi_level_at_valence_band_top_eV": {"+1": -2.37, "0": null}, "formation_energy_with_fermi_level_in_mid_gap_eV": -0.53, "growth_for_these_energies": {"chemical_potentials_from_elements_at_0_K_eV": {"F": -2.52, "O": -0.83}, "in_equilibrium_with": ["solid Sb₂O₅", "solid BiSbO₄ from the Materials Project", "solid BiF₃ from the Materials Project", "solid BiSb₃O₈ from our own calculations"]}, "unpaired_electrons": {"+1": 0, "0": 1}}, "structure": {"cell": {"a": 5.456, "b": 7.516, "c": 8.077, "beta": 93.85}, "sites": [["Bi", "2e", 0.0461, 0.25, 0.4316], ["Sb", "2a", 0, 0, 0], ["Sb", "4f", 0.4704, 0.0052, 0.6993], ["O", "2e", 0.1052, 0.25, 0.9909], ["O", "2e", 0.3519, 0.25, 0.6628], ["O", "2e", 0.4204, 0.25, 0.3072], ["O", "4f", 0.1514, 0.5555, 0.7826], ["O", "4f", 0.272, 0.5352, 0.4717], ["O", "4f", 0.3161, 0.5615, 0.1155]], "relaxed_in": "r²SCAN", "starting_structure": "a calculated one from the Alexandria database"}, "ground_state": {"method": "r²SCAN", "program": "our DFT code", "energy_above_hull_meV_per_atom": 2, "magnetic_order": "none"}, "notes_on_the_results": {"notes": ["Charges from +1 to −1 were calculated, in a supercell of 104 atoms whose images lie 11.0 Å apart. There, at one mean-value k-point, away from Γ, VASP relaxed eleven defect structures with PBEsol, and then, with r²SCAN, the best at each charge that the defect held. A relaxation stops, often at its first step in the second functional, once it is predicted to gain under 4 meV more in the first or 8 meV in the second, and that gain is counted. One that runs out of steps may have up to 50 meV left. The size correction (after Kumagai and Oba) uses a static permittivity of 15 to 25 by axis. Of three sites it is on the one that is lowest at a charge of +1, by 1.04 and 1.11 eV in PBEsol. Its other charges were started only there, and on another site its levels may differ. Of the six sites that O has, only three were calculated.", "Aligned by the mean electrostatic potential, HSE06's valence-band top lies 0.80 eV below r²SCAN's, and its conduction-band bottom 0.25 eV above r²SCAN's, whose gap is 2.64 eV with the supercell's settings. These values leave out spin–orbit coupling, which narrows the ground state's gap by 0.05 eV. Unless it is said below, a deep level stays put while those edges move, so its depth changes by that edge's shift.", "It isn't known whether the defect can turn negative.", "At a charge of +1, it has 2 Sb at 2.11 Å, where O had 2 Sb at 1.97 Å. At a charge of 0 the defect has the localised electron. 27% of its orbital is on one Sb, with 29% in all on four O nearby. The Sb's 5 bonds to O, of 1.91 to 2.01 Å, lengthen by between 0.02 and 0.09 Å, and its bond to F, of 2.11 Å, lengthens by 0.23 Å.", "By these energies the crystal can't form from O₂ at 1000 K and 1 bar (−1.10 eV for O), so, of the growths that its competing phases allow, the one that needs the least of that gas is taken, whether or not it is the best. These energies put the crystal 2 meV per atom above its competing phases of other formulas, which is within the functional's error, so it is taken as level with them, which narrows the chemical potentials' range or fixes them.", "The following capture's numbers are only for information, and aren't settled, since the energy of one of its two charges isn't. At a charge of 0 the defect can capture a hole from the valence-band top, which frees 3.22 eV. The atoms then move, by 1.7 amu^½ Å in mass-weighted distance, and give 0.87 eV to phonons, so the emission peaks at 2.35 eV. Of that relaxation, 0.26 eV is the correction for the cell's size, mostly for the ions' polarisation beyond it. The motion and its forces are only those within the cell. By the forces that set off that motion, the phonons' mean energy is 74 meV, and so the Huang–Rhys factor is 12. That makes the band 0.60 eV wide at half its height in the cold, and 0.63 eV at 300 K. The two states' parabolas cross 1.6 eV up, which is the classical barrier to capture without light. Any error in HSE06's gap passes into these energies.", "At a charge of −1 the extra electrons spread widely from each of the search's usual starting structures that settled in PBEsol, whose conduction band lies too low. So three distorted starting structures were relaxed again at a k-point where that band lies 0.18 eV higher. The lowest structure that kept those electrons localised gave no such state back at the usual k-point, with its atoms held. A DX centre isn't ruled out.", "At a charge of 0 the electron is loosely trapped. In our tests such ones came out up to 1.1 eV deeper than in HSE06, so that charge's energy and levels aren't settled.", "These numbers aren't settled, and are only for information. With the Fermi level at the valence-band top, the formation energy came out at 0.85 eV at a charge of 0. A localised carrier's energy is from an orbital of the distorted cell without it, and moves with its band edge from r²SCAN to HSE06. Counted from the valence-band top, the runs put the level (+1/0) at 3.22 eV.", "With the Fermi level less than 2.37 eV above the valence-band top its energy is below zero, so it would form until it had pushed the Fermi level back.", "The remaining notes are on the crystal's structure and ground state.", "Without spin–orbit coupling, a wide gap in r²SCAN of an oxide of Bi is typically within about 10% of the measured edge of absorption."], "on_the_method": {"known_error": "Twenty donors' levels were 0.15 eV from measured ones on average, but the seven deeper than 0.1 eV were 0.4 off and the worst 1.4; formation energies were 0.5 eV off for Schottky and Frenkel pairs, nearly all in halides, and a like calculation of neutral oxygen vacancies was 0.8 eV off."}}, "run_times": {"this_property": ["Our DFT code, HSE06 single point with band energies (26 atoms, 36 k-points, bands at 3 k-points): 3.5 min on 16 vCPUs (AMD EPYC).", "Our DFT code, r²SCAN single point with band energies (26 atoms, 72 k-points, bands at 4 k-points): 11 s on 16 vCPUs (AMD EPYC).", "Our DFT code, r²SCAN DFPT Γ-point phonons, permittivity and Born charges with their ground state (26 atoms, 48 k-points, further k-points of its own for the field's response): 89 s on 16 vCPUs (AMD EPYC).", "pydefect, finite-size charge corrections, 15 runs: 2 to 4 s each on 4 vCPUs, summing to 38 s.", "Its runs, timed or not, include those on the perfect crystal, and any on an element, but not those behind its hull of competing phases."]}}